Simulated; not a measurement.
{"material": "amorphous SiO₂/largely crystalline HfO₂ with an oxide layer of 75% Ti and 25% Lu", "family": "dipole layers between amorphous silica and largely crystalline hafnia", "design": {"dopant": "Ti", "codopant": "Lu", "share": 25}, "added_cations_1e14_per_cm2": {"Lu": 1.81, "Ti": 5.44}, "method": "Learned potentials made this structure. NEP89 quenched the two films, and PET-MAD relaxed them, and then, with every mass set to 25 u, melted the middle of the stack at 5000 K, held it at 3200 K for 4.5 ps, cooled it to 1400 K in 9 ps and then to 100 K, and relaxed it. r²SCAN at 500 eV (PAW, Γ point, dipole correction) then relaxed it for up to 12 steps, towards 0.12 eV/Å. Atoms tagged 0 stayed where the potentials put them, and those tagged 2 moved as one body. The undoped stacks' and crystalline oxides' values were calculated beforehand in the DFT code, with the same PAW files. A threshold shift is the vacuum step of a blank, which is the same stack with a layer of HfO₂, less this stack's.", "check_against_measurements": "This method missed its check: for six elements, differences between mean shifts were 0.32 V off, where 0.25 was allowed and predicting no change gives 0.44. That supports a large change's direction, and not its size. The other quantities are unchecked. No measured shift was compared for Lu. Measured with Ti alone, in other stacks: about +0.25 V for 1 nm of its oxide (Maeng et al., Applied Physics Letters 96, 082905, 2010).", "limits": "There is no silicon channel, gate metal or fixed charge, and the layer was put at the interface by hand. The potentials have no explicit long-range electrostatics. PET-MAD's energies favour large dipoles more than r²SCAN's do, so it probably exaggerates differences between layers. The slab's free faces can set its gap. The melt's height is fixed by an assumed volume for each oxide, which the added thickness mostly repeats.", "note": "This is one small glass. Its step scatters from glass to glass by 0.6 to 1.2 V, depending on the layer, so only the mean of many is a prediction. A state's shares are as the DFT code divides it among the atoms, and another division would give other shares.", "zero_of_the_shifts": "The blank only adds HfO₂ to HfO₂, which should shift nothing, yet its vacuum step lies 0.26 ± 0.05 V from that of the stack with no layer, for an unknown cause. So the zero of these shifts is unsure by about that much, and those from the blank were mostly more negative than the measured ones. This layer's mean shift is negative from the blank and positive from the stack with no layer, so the calculation doesn't show which way it moves a threshold.", "threshold_shift_of_all_cells_V": {"mean": -0.099, "standard_error": 0.064, "cells": 126, "mean_from_the_stack_with_no_layer": 0.167}, "r2SCAN": {"vacuum_step_hafnia_less_silica_eV": -0.735, "slab_gap_eV": 2.842, "highest_filled_state_shares": {"O": 0.93, "Si": 0.0, "Hf": 0.06, "Ti": 0.0, "Lu": 0.0}, "lowest_empty_state_shares": {"O": 0.2, "Si": 0.01, "Hf": 0.0, "Ti": 0.79, "Lu": 0.0}, "threshold_shift_V": -0.961, "largest_force_left_eV_per_angstrom": 0.066, "dopants": {"Lu": {"effective_coordination_number": 5.69, "oxygen_bond_angstrom": 2.254, "share_of_its_oxygens_on_Si": 0.45, "share_of_its_oxygens_on_Hf": 0.45}, "Ti": {"effective_coordination_number": 4.29, "oxygen_bond_angstrom": 1.857, "share_of_its_oxygens_on_Si": 0.48, "share_of_its_oxygens_on_Hf": 0.33}}, "Si_O_Si_bridges": 39, "oxygens_on_one_Si": 18, "O_O_bonds": 0}, "structure_from_the_learned_potentials": {"cell_angstrom": [10.5, 10.5, 29.0], "elements": "O O O O O Si Si O O O O O O O Si O O Si O O O Si Si Si Si O O Si O O O Si O Si O O O O O O O Si O O O Si O Si O O Si Si O O Si O Si O O Si Si O O O Si O Si O O Si O Si O O O O Hf Hf O Hf Hf O O O O O O O O Hf O O Hf Hf O Hf O Hf Hf O O O Hf O Hf Hf O Hf O Hf O O O O Hf O Hf Hf O Hf O Hf O Hf O O O O O O O O O O O O O O O Hf Hf Hf O O Ti Ti O O O Ti O O O O O Lu Ti O O O Ti Ti O O O Lu O", "tags": "00010000110000011110000101110100111110010010011010111110110100111001111021121221221111122221212221111121122211212212122211121112221211222121211211111111111111111111111", "positions_angstrom": [[8.595, 2.858, 5.273], [7.49, 2.323, 7.583], [4.572, 2.184, 7.868], [6.202, 6.498, 16.07], [8.938, 7.068, 8.525], [7.246, 3.088, 6.174], [4.482, 1.883, 6.278], [7.182, 4.684, 6.457], [4.979, 10.331, 16.615], [5.87, 0.018, 8.91], [0.291, 10.341, 7.938], [3.583, 8.041, 5.821], [9.866, 8.601, 6.232], [5.073, 6.066, 6.385], [10.054, 2.414, 5.875], [7.439, 4.685, 17.571], [4.792, 5.35, 12.052], [4.939, 1.368, 9.233], [3.405, 3.23, 12.585], [5.875, 2.416, 5.594], [7.478, 7.368, 6.423], [3.532, 6.531, 6.425], [8.811, 2.454, 8.505], [2.262, 7.856, 16.166], [6.568, 6.095, 6.96], [8.813, 3.761, 9.449], [3.536, 0.709, 9.793], [3.522, 0.08, 15.954], [2.935, 6.519, 7.946], [3.301, 4.603, 10.011], [10.207, 0.818, 5.537], [3.209, 9.513, 6.409], [7.948, 5.884, 10.752], [0.472, 8.961, 11.281], [0.09, 9.909, 12.547], [9.145, 10.384, 14.857], [8.991, 1.144, 9.446], [2.65, 5.409, 5.612], [6.499, 6.269, 8.581], [5.726, 2.164, 10.401], [4.184, 0.282, 6.033], [2.167, 3.931, 6.153], [1.066, 5.871, 9.678], [8.343, 9.506, 8.05], [10.048, 2.59, 7.485], [7.645, 6.867, 9.537], [2.874, 3.15, 15.813], [9.527, 10.202, 8.947], [10.094, 4.799, 11.579], [0.786, 3.398, 5.449], [3.404, 4.606, 11.656], [9.14, 10.176, 13.271], [9.814, 9.262, 10.195], [1.872, 9.296, 10.524], [0.761, 5.884, 11.286], [2.064, 4.099, 7.787], [3.157, 9.633, 9.602], [8.271, 8.756, 13.048], [1.741, 9.798, 5.813], [8.657, 4.427, 10.924], [8.673, 8.107, 7.255], [3.147, 9.31, 8.011], [0.387, 7.404, 11.697], [6.093, 10.191, 11.5], [5.876, 9.397, 10.078], [3.262, 2.797, 5.748], [2.335, 5.307, 8.858], [7.006, 8.236, 10.17], [8.24, 1.738, 17.267], [9.333, 2.784, 16.53], [6.061, 9.964, 14.237], [0.245, 10.005, 6.348], [4.041, 2.799, 23.66], [7.558, 7.924, 18.358], [3.576, 0.98, 14.62], [1.599, 2.798, 23.721], [9.158, 1.297, 19.564], [2.748, 4.548, 23.295], [9.249, 8.047, 21.706], [1.114, 9.804, 18.437], [0.16, 6.297, 22.196], [9.289, 9.803, 23.657], [5.855, 2.16, 13.495], [2.26, 4.536, 17.777], [2.673, 6.296, 19.807], [5.189, 9.596, 20.046], [5.753, 2.517, 16.273], [9.289, 2.802, 23.659], [6.847, 2.8, 23.714], [2.747, 1.048, 23.294], [6.528, 1.05, 21.895], [7.891, 2.895, 19.564], [7.994, 4.549, 23.288], [6.326, 2.964, 18.12], [1.599, 9.796, 23.719], [0.162, 2.799, 22.19], [9.251, 1.056, 21.703], [1.484, 2.6, 17.363], [4.013, 1.052, 19.674], [7.872, 6.025, 19.772], [4.811, 4.657, 17.927], [2.412, 0.56, 17.041], [2.748, 8.046, 23.296], [8.018, 10.125, 19.475], [3.51, 4.524, 19.587], [5.41, 6.3, 22.186], [6.524, 4.55, 21.897], [7.995, 8.049, 23.288], [8.981, 6.37, 15.759], [5.504, 8.412, 15.733], [4.001, 1.05, 21.709], [10.093, 8.553, 17.921], [6.848, 6.3, 23.712], [4.041, 9.802, 23.666], [9.14, 7.924, 19.619], [3.999, 8.054, 21.709], [3.691, 7.95, 19.538], [7.998, 1.05, 23.286], [1.276, 1.049, 21.905], [0.163, 9.797, 22.19], [10.344, 6.295, 19.995], [9.25, 4.538, 19.546], [5.067, 3.001, 20.013], [5.41, 2.799, 22.187], [10.032, 3.74, 17.705], [3.045, 6.463, 15.881], [10.408, 2.9, 20.173], [1.274, 4.55, 21.909], [1.601, 6.297, 23.727], [4.044, 6.3, 23.663], [10.488, 9.678, 20.122], [6.849, 9.8, 23.714], [5.055, 7.998, 17.887], [2.733, 9.891, 19.656], [9.246, 4.556, 21.704], [3.997, 4.554, 21.706], [9.289, 6.299, 23.668], [0.246, 1.099, 18.299], [1.276, 8.044, 21.907], [6.428, 9.685, 18.373], [5.41, 9.801, 22.191], [6.405, 6.298, 18.379], [7.187, 9.356, 16.387], [6.526, 8.051, 21.897], [5.509, 5.733, 13.68], [6.489, 8.98, 12.88], [8.398, 3.425, 15.373], [5.161, 6.322, 19.992], [3.355, 8.963, 15.48], [7.735, 5.219, 15.636], [2.079, 5.447, 12.115], [7.176, 5.311, 13.812], [8.206, 0.873, 12.667], [2.34, 8.199, 17.772], [5.721, 1.091, 18.61], [9.317, 8.46, 15.968], [3.53, 4.771, 16.454], [2.709, 2.485, 19.15], [0.182, 2.198, 15.89], [0.861, 8.179, 15.536], [4.109, 2.701, 14.209], [6.791, 1.895, 11.951], [4.402, 8.715, 10.156], [5.456, 7.625, 13.705], [7.776, 3.405, 11.793], [7.057, 1.126, 15.354], [4.575, 4.542, 14.738]]}, "structure_after_r2SCAN": {"cell_angstrom": [10.5, 10.5, 29.0], "elements": "O O O O O Si Si O O O O O O O Si O O Si O O O Si Si Si Si O O Si O O O Si O Si O O O O O O O Si O O O Si O Si O O Si Si O O Si O Si O O Si Si O O O Si O Si O O Si O Si O O O O Hf Hf O Hf Hf O O O O O O O O Hf O O Hf Hf O Hf O Hf Hf O O O Hf O Hf Hf O Hf O Hf O O O O Hf O Hf Hf O Hf O Hf O Hf O O O O O O O O O O O O O O O Hf Hf Hf O O Ti Ti O O O Ti O O O O O Lu Ti O O O Ti Ti O O O Lu O", "tags": "00010000110000011110000101110100111110010010011010111110110100111001111021121221221111122221212221111121122211212212122211121112221211222121211211111111111111111111111", "positions_angstrom": [[8.595, 2.858, 5.273], [7.49, 2.323, 7.583], [4.572, 2.184, 7.868], [6.495, 6.647, 15.88], [8.938, 7.068, 8.525], [7.246, 3.088, 6.174], [4.482, 1.883, 6.278], [7.182, 4.684, 6.457], [5.215, 10.468, 16.502], [5.898, 0.023, 8.847], [0.291, 10.341, 7.938], [3.583, 8.041, 5.821], [9.866, 8.601, 6.232], [5.073, 6.066, 6.385], [10.054, 2.414, 5.875], [7.707, 4.832, 17.338], [4.884, 5.526, 11.927], [4.979, 1.373, 9.214], [3.606, 3.341, 12.516], [5.875, 2.416, 5.594], [7.478, 7.368, 6.423], [3.532, 6.531, 6.425], [8.811, 2.454, 8.505], [2.52, 8.001, 15.975], [6.568, 6.095, 6.96], [8.869, 3.785, 9.413], [3.594, 0.709, 9.803], [3.776, 0.215, 15.808], [2.935, 6.519, 7.946], [3.343, 4.635, 9.975], [10.207, 0.818, 5.537], [3.209, 9.513, 6.409], [7.993, 5.879, 10.739], [0.549, 8.969, 11.239], [0.284, 10.014, 12.452], [9.443, 10.571, 14.786], [8.975, 1.141, 9.446], [2.65, 5.409, 5.612], [6.499, 6.269, 8.581], [5.796, 2.202, 10.331], [4.184, 0.282, 6.033], [2.167, 3.931, 6.153], [1.08, 5.884, 9.681], [8.343, 9.506, 8.05], [10.048, 2.59, 7.485], [7.656, 6.853, 9.533], [3.138, 3.29, 15.678], [9.527, 10.202, 8.947], [10.164, 4.819, 11.582], [0.786, 3.398, 5.449], [3.516, 4.71, 11.607], [9.372, 10.281, 13.222], [9.849, 9.27, 10.193], [1.935, 9.246, 10.465], [0.824, 5.913, 11.299], [2.064, 4.099, 7.787], [3.222, 9.635, 9.593], [8.546, 8.821, 13.108], [1.741, 9.798, 5.813], [8.744, 4.443, 10.898], [8.673, 8.107, 7.255], [3.147, 9.31, 8.011], [0.432, 7.431, 11.706], [6.251, 10.275, 11.396], [5.944, 9.421, 10.034], [3.262, 2.797, 5.748], [2.335, 5.307, 8.858], [7.054, 8.238, 10.173], [8.512, 1.914, 17.069], [9.612, 2.939, 16.318], [6.263, 10.098, 14.118], [0.245, 10.005, 6.348], [4.343, 2.962, 23.46], [7.844, 8.083, 18.185], [3.81, 1.111, 14.48], [1.902, 2.961, 23.521], [9.435, 1.474, 19.372], [3.051, 4.71, 23.095], [9.551, 8.21, 21.506], [1.397, 9.962, 18.255], [0.462, 6.46, 21.996], [9.592, 9.966, 23.457], [6.049, 2.235, 13.382], [2.519, 4.703, 17.614], [2.975, 6.456, 19.614], [5.484, 9.751, 19.845], [5.99, 2.651, 16.089], [9.591, 2.965, 23.459], [7.15, 2.963, 23.514], [3.05, 1.21, 23.094], [6.831, 1.213, 21.696], [8.188, 3.076, 19.362], [8.297, 4.712, 23.088], [6.604, 3.129, 17.922], [1.901, 9.959, 23.519], [0.464, 2.962, 21.99], [9.554, 1.219, 21.503], [1.742, 2.758, 17.203], [4.32, 1.201, 19.476], [8.172, 6.163, 19.549], [5.086, 4.824, 17.727], [2.661, 0.708, 16.876], [3.05, 8.209, 23.096], [8.327, 10.286, 19.278], [3.809, 4.685, 19.41], [5.712, 6.463, 21.986], [6.826, 4.713, 21.697], [8.298, 8.212, 23.088], [9.256, 6.486, 15.531], [5.744, 8.544, 15.596], [4.303, 1.213, 21.509], [10.381, 8.699, 17.723], [7.15, 6.463, 23.512], [4.344, 9.965, 23.466], [9.441, 8.079, 19.422], [4.302, 8.216, 21.51], [3.982, 8.11, 19.351], [8.3, 1.213, 23.086], [1.579, 1.212, 21.705], [0.466, 9.96, 21.99], [10.649, 6.458, 19.799], [9.563, 4.701, 19.353], [5.366, 3.17, 19.808], [5.713, 2.962, 21.988], [10.296, 3.904, 17.494], [3.335, 6.625, 15.688], [10.72, 3.064, 19.96], [1.577, 4.713, 21.709], [1.903, 6.46, 23.527], [4.346, 6.463, 23.463], [10.795, 9.812, 19.928], [7.151, 9.963, 23.514], [5.341, 8.131, 17.699], [3.033, 10.051, 19.455], [9.548, 4.718, 21.504], [4.299, 4.716, 21.506], [9.592, 6.462, 23.468], [0.512, 1.251, 18.114], [1.579, 8.207, 21.708], [6.728, 9.848, 18.194], [5.712, 9.963, 21.991], [6.701, 6.45, 18.178], [7.44, 9.497, 16.209], [6.828, 8.214, 21.698], [5.708, 5.872, 13.518], [6.769, 9.111, 12.796], [8.667, 3.561, 15.155], [5.463, 6.477, 19.795], [3.614, 9.11, 15.302], [7.992, 5.349, 15.419], [2.172, 5.508, 12.093], [7.372, 5.414, 13.604], [8.328, 0.867, 12.602], [2.608, 8.351, 17.576], [6.056, 1.256, 18.448], [9.568, 8.569, 15.793], [3.783, 4.931, 16.302], [3.02, 2.631, 18.954], [0.475, 2.365, 15.699], [1.122, 8.292, 15.321], [4.346, 2.829, 14.128], [6.896, 1.889, 11.839], [4.479, 8.739, 10.145], [5.724, 7.766, 13.552], [7.895, 3.383, 11.74], [7.328, 1.269, 15.171], [4.839, 4.677, 14.608]]}, "run_times": ["melt and quench of 2 cells with the learned potential PET-MAD, 64 runs (167 atoms): 2,076 to 5,847 s each on 4 vCPUs (AMD EPYC, Intel Xeon).", "r²SCAN relaxation, 128 runs (167 atoms): 122 to 1,165 s each on 16 vCPUs (AMD EPYC, Intel Xeon).", "HSE06 single point, 4 runs (167 atoms): 754 to 1,381 s each on 16 vCPUs (Intel Xeon)."]}